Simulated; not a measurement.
{"material": "amorphous Ag₂₅Si₆Se₆₉", "family": "selector and phase-change alloys", "design": {"base": "Se", "second": "Si", "second_percent": 6, "third": "Ag", "third_percent": 25, "fourth": null, "fourth_percent": 0}, "nominal_atomic_percent": {"Ag": 25.0, "Se": 69.0, "Si": 6.0}, "method": "One cell of this glass, which learned potentials quenched from the melt and DFT then relaxed. One cell's values scatter about the glass's. The melts were cooled under a load, which was chosen to bring six trial glasses near their measured densities. So fast a quench leaves more disorder than a real glass has, and the composition may really crystallise or unmix. VASP then calculated the cells in r²SCAN+rVV10 at one k-point, without spin. A cell counts as relaxed if no force is over 0.15 eV/Å. A learned potential proposes how the ions follow a strain or a field, and directions in which it slides are pinned. That can leave one cell's modulus a fifth too high. The moduli are Voigt's averages, an upper bound. Neighbours are counted within 0.4 Å of the sum of their covalent radii but not across four-membered rings, and their means are over the atoms. The mean bond length averages each kind of bond's median. The formation energy is from the elements' crystals and molecules, whose runs had their own cutoff and k-meshes, with no correction. The electrons' responses are plain r²SCAN's. The spectrum is of independent electrons on a finer mesh, with the empty bands raised by HSE06's shift. Tauc's line is fitted where α is 100,000 to 400,000 per cm. The index is at 1550 nm, from that spectrum alone. The index leaves out the defects' absorption, below the Tauc gap or under 0.25 eV in r²SCAN. A nearly gapless cell's index can be a fifth from the others'.", "check_against_measurements": {"summary": "Against measurements on chalcogenide films and glasses, this method's mean error, and its root-mean-square error in a change, were: density 3% low and 4% (32 cases, and 1 with no value); Young's modulus 14% low and 20% (32 cases); index 7% high and 11% (18 cases); dielectric constant κ 4% high and 24% (8 cases, and 2 with no value); Tauc gap 22% low and 29% (27 cases). Over amorphous materials of all sorts, they were 1% high and 2% for 50 bond lengths, and 1% high and 13% for 53 coordination numbers. Between like materials the Tauc gap did no better than predicting no change. There were too few cases to judge dielectric constant κ. No formation energy or thermal conductivity was compared.", "properties": {"density": {"bar": "met", "least_change_taken_as_resolved": "10%"}, "Young's modulus": {"bar": "missed, with an error in a change of 20%, against a bar of 13% and 44% for predicting no change", "least_change_taken_as_resolved": "22%"}, "refractive index": {"bar": "missed, with an error in a change of 11%, against a bar of 3.5% and 22% for predicting no change", "least_change_taken_as_resolved": "13%"}, "mean bond length": {"bar": "missed, with an error in a change of 2.7% among films, against a bar of 2% and 22% for predicting no change", "least_change_taken_as_resolved": "4%"}, "mean coordination number": {"bar": "missed, with an error in a change of 13% (15% among films), against a bar of 10% and 69% for predicting no change", "least_change_taken_as_resolved": "17%"}}, "failed": {"Tauc gap, between like materials": "an error in a change of 29%, against a bar of 9% and 24% for predicting no change"}}, "atoms_in_the_cell": {"Ag": 24, "Se": 67, "Si": 6}, "density_g_per_cm3": 5.536, "youngs_modulus_gpa": 26.362, "mean_coordination": 3.485, "mean_bond_length_angstrom": 2.583, "formation_energy_ev_per_atom": -0.055, "bulk_modulus_gpa": 25.708, "shear_modulus_gpa": 9.917, "failures": [], "structure_from_the_learned_potential": {"cubic_cell_side_angstrom": 13.292, "positions_angstrom": {"Ag": [[11.498, 4.213, 10.556], [10.69, 5.676, 6.891], [3.489, 2.982, 0.277], [8.692, 1.915, 3.351], [1.224, 1.22, 12.643], [1.771, 10.709, 10.224], [5.143, 7.617, 4.902], [8.795, 2.844, 0.528], [0.484, 9.775, 12.597], [11.596, 2.431, 12.988], [8.016, 12.998, 11.203], [2.396, 1.273, 7.97], [6.791, 3.334, 8.463], [4.213, 6.6, 12.478], [6.699, 13.142, 3.435], [1.576, 6.22, 5.378], [1.097, 2.558, 3.28], [9.891, 0.091, 13.278], [4.89, 13.151, 5.684], [12.308, 9.535, 7.243], [8.094, 9.524, 9.816], [0.191, 6.196, 1.313], [2.394, 8.344, 8.713], [1.204, 0.512, 5.508]], "Se": [[1.629, 7.34, 12.715], [9.987, 10.459, 7.957], [12.154, 10.477, 1.229], [6.22, 10.75, 2.715], [4.607, 2.054, 9.145], [8.256, 4.623, 6.665], [3.874, 7.023, 2.453], [7.271, 0.78, 0.774], [8.032, 3.548, 10.863], [10.065, 4.8, 12.748], [9.56, 10.805, 11.611], [11.807, 13.14, 9.826], [8.196, 1.257, 7.466], [0.09, 5.976, 7.538], [8.59, 6.873, 10.182], [6.072, 11.34, 12.232], [3.76, 12.404, 1.448], [3.608, 5.964, 8.222], [6.764, 6.241, 13.13], [2.897, 11.99, 4.541], [1.347, 8.89, 6.341], [2.764, 9.131, 2.68], [0.787, 6.489, 10.64], [11.245, 2.904, 7.795], [11.005, 5.508, 4.331], [1.544, 3.001, 6.046], [11.11, 9.26, 4.68], [5.616, 1.56, 12.499], [6.515, 10.667, 6.399], [9.644, 12.77, 2.556], [9.659, 7.417, 4.391], [2.71, 12.994, 11.196], [10.721, 6.511, 9.328], [0.795, 3.722, 13.179], [2.982, 10.213, 0.613], [7.14, 5.406, 4.856], [5.686, 5.794, 9.349], [8.338, 4.529, 2.777], [5.498, 10.293, 10.184], [10.736, 2.161, 5.594], [1.482, 12.096, 7.946], [12.359, 12.454, 4.888], [3.818, 4.24, 11.244], [4.148, 5.519, 6.023], [4.93, 3.196, 3.799], [11.94, 2.404, 2.514], [12.288, 13.081, 12.174], [6.447, 8.375, 0.7], [12.747, 9.01, 2.997], [7.151, 7.424, 8.332], [2.064, 5.535, 2.965], [0.14, 12.475, 1.708], [10.451, 13.193, 6.212], [4.475, 9.587, 7.04], [10.208, 8.308, 13.227], [8.607, 9.264, 1.372], [9.608, 1.815, 10.875], [6.206, 4.618, 1.645], [0.513, 2.89, 9.742], [3.727, 8.882, 10.905], [3.459, 1.804, 2.574], [4.94, 13.164, 8.361], [7.06, 9.41, 4.465], [10.934, 6.294, 1.112], [7.321, 12.8, 8.67], [6.451, 1.827, 5.087], [12.71, 9.469, 10.201]], "Si": [[0.093, 3.735, 7.579], [4.402, 12.912, 12.587], [11.751, 0.184, 2.895], [1.577, 4.391, 11.161], [11.046, 10.979, 9.897], [2.554, 10.833, 6.416]]}}, "structure_relaxed_by_dft": {"cubic_cell_side_angstrom": 13.415, "positions_angstrom": {"Ag": [[11.625, 3.249, 10.679], [11.253, 5.95, 7.029], [4.003, 3.105, 0.31], [8.668, 1.587, 3.076], [1.242, 0.942, 13.157], [1.445, 10.897, 10.315], [5.961, 7.538, 5.554], [8.867, 2.804, 0.244], [0.268, 9.568, 12.522], [11.831, 2.44, 13.396], [7.807, 12.857, 10.939], [2.525, 1.046, 8.075], [6.466, 3.882, 8.124], [3.696, 6.093, 0.177], [6.428, 13.03, 3.098], [1.988, 6.384, 5.843], [1.299, 2.413, 3.092], [9.741, 13.362, 13.144], [4.852, 13.271, 5.589], [12.321, 9.656, 7.237], [7.68, 10.308, 9.374], [13.342, 6.434, 2.161], [1.908, 8.6, 8.55], [1.179, 0.748, 5.503]], "Se": [[1.141, 7.227, 13.354], [10.041, 10.71, 7.794], [12.311, 10.758, 0.942], [6.296, 10.454, 3.012], [4.713, 2.235, 9.206], [8.696, 5.066, 6.763], [3.968, 6.909, 2.567], [7.326, 0.656, 0.599], [7.674, 3.657, 11.365], [10.547, 4.697, 12.827], [9.372, 10.78, 11.539], [11.603, 13.239, 9.781], [8.428, 2.054, 8.149], [0.357, 6.055, 7.921], [9.302, 7.443, 10.107], [5.8, 11.104, 12.062], [3.879, 12.388, 1.419], [3.992, 6.44, 8.491], [7.252, 5.974, 13.245], [2.772, 12.211, 4.549], [1.12, 9.058, 6.082], [2.614, 9.034, 2.632], [0.386, 6.303, 11.31], [11.801, 2.863, 7.911], [11.938, 6.097, 4.55], [1.901, 3.083, 6.314], [11.064, 9.621, 4.323], [5.657, 1.28, 12.348], [6.246, 10.91, 6.68], [9.83, 12.793, 2.37], [10.125, 7.481, 4.004], [2.562, 13.087, 11.334], [10.334, 5.482, 9.37], [1.004, 3.46, 0.202], [2.815, 10.269, 0.721], [7.55, 5.39, 4.812], [6.018, 6.156, 9.667], [8.601, 4.183, 2.787], [4.827, 10.363, 10.032], [11.198, 2.659, 5.588], [1.295, 12.176, 7.957], [12.403, 12.781, 4.933], [3.853, 4.579, 11.569], [4.582, 5.588, 6.373], [5.083, 3.182, 4.125], [12.143, 2.43, 2.671], [12.09, 0.071, 12.103], [6.639, 8.186, 0.164], [12.873, 9.44, 2.841], [7.522, 7.774, 8.604], [2.127, 5.632, 3.367], [0.216, 12.674, 1.635], [10.506, 0.463, 5.89], [4.237, 9.684, 7.0], [10.373, 8.308, 13.395], [8.523, 9.113, 1.315], [9.116, 1.996, 10.589], [6.505, 4.611, 1.695], [0.808, 2.833, 10.03], [3.178, 8.82, 10.826], [3.783, 1.924, 2.587], [5.1, 0.13, 8.318], [7.353, 9.649, 4.937], [10.917, 6.243, 1.149], [7.662, 13.278, 8.229], [6.66, 1.587, 4.911], [12.553, 9.48, 10.161]], "Si": [[0.48, 3.796, 7.884], [4.345, 12.812, 12.619], [11.88, 0.194, 2.819], [1.59, 4.352, 11.608], [10.898, 11.034, 9.876], [2.36, 10.975, 6.368]]}}, "run_times": ["melt and quench on the learned potential PET-MAD-S 1.6 (with VASP's single points, to correct its pressure), 6 runs (97 to 103 atoms): 2,810 to 7,314 s each on 4 vCPUs (AMD EPYC, Intel Xeon).", "r²SCAN+rVV10 relaxation in VASP, 6 runs (97 to 103 atoms): 1,676 to 2,534 s each on 16 vCPUs (AMD EPYC, Intel Xeon).", "r²SCAN response to a field in VASP, with no result, 3 runs: 79 to 139 s each on 16 vCPUs (AMD EPYC, Intel Xeon).", "r²SCAN+rVV10 elastic constants in VASP, 6 runs (97 to 103 atoms): 968 to 2,569 s each on 16 vCPUs (AMD EPYC, Intel Xeon).", "HSE06 levels in VASP, 4 runs (97 to 103 atoms): 223 to 674 s each on 16 vCPUs (AMD EPYC).", "r²SCAN optical spectrum in VASP, 4 runs (97 to 103 atoms): 660 to 900 s each on 16 vCPUs (AMD EPYC, Intel Xeon).", "r²SCAN response to a field in VASP (103 atoms): 6,351 s on 16 vCPUs (AMD EPYC).", "a step, with no result: 363 s on 16 vCPUs (Intel Xeon)."]}